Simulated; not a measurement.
{"formula": "C17H10N2O4", "space_group": "P-1", "property": "orbital make-up of the electronic states", "method": {"name": "r²SCAN+rVV10, with Löwdin's projections of the states", "program": "our DFT code", "known_error": "In our tests on 61 crystals, our DFT code and VASP agreed within 0.05 eV on a centre and 1 point on a share nine times in ten, but another choice of orbitals often changes a share by 10 to 60% of itself, and typically moves a centre by 0.1 eV, or by 0.3 for an early metal's d and 0.7 for a metal's p."}, "notes": ["Our DFT code projects the states on free atoms' orbitals, made orthogonal by Löwdin's method, and our own script averages over energy, so counts and shares are approximate.", "A shell's centre is the mean energy of the middle 80% of its filled states, over all its element's atoms, and its marks are the means around their 10% and 90% points. Its count includes its share of the bonds, so a formally empty shell has one too.", "Energies are from the valence-band top, and states are counted down to −12 eV. A shell may have gaps between its marks, so its centre is a mean and needn't be a level. Weight in a distant band can pull a mark far out, and the centre too.", "The shares of the highest filled and the lowest empty state are means over any states that are degenerate with them. Those within 0.3 eV can differ, since a flatter band nearby can outweigh that state.", "The rest of the states lies in shells that aren't named, such as most elements' outer s, or in no orbital, as between the atoms.", "The remaining notes are on the crystal's structure and ground state.", "In a crystal of molecules, the gap in r²SCAN+rVV10 was typically 35 to 45% narrower than by G₀W₀ in our tests."], "caution": "Some of these results are doubtful; see the notes after them.", "structure": {"cell": {"a": 7.449, "b": 9.189, "c": 10.185, "alpha": 104.75, "beta": 98.6, "gamma": 93.92}, "sites": [["C", "2i", 0.0124, 0.4233, 0.2176], ["C", "2i", 0.0499, 0.336, 0.0933], ["C", "2i", 0.0765, 0.6966, 0.0268], ["C", "2i", 0.1526, 0.5177, 0.7739], ["C", "2i", 0.1364, 0.8315, 0.5903], ["C", "2i", 0.1691, 0.4273, 0.3272], ["C", "2i", 0.1614, 0.8561, 0.4642], ["C", "2i", 0.2339, 0.2861, 0.1193], ["C", "2i", 0.1991, 0.942, 0.7142], ["C", "2i", 0.2444, 0.6387, 0.0193], ["C", "2i", 0.2514, 0.9936, 0.4672], ["C", "2i", 0.2813, 0.5502, 0.8951], ["C", "2i", 0.2969, 0.0541, 0.3534], ["C", "2i", 0.2926, 0.0801, 0.7165], ["C", "2i", 0.3175, 0.1026, 0.5911], ["C", "2i", 0.4114, 0.2343, 0.56], ["C", "2i", 0.4514, 0.2975, 0.3371], ["H", "2i", 0.0491, 0.7686, 0.122], ["H", "2i", 0.0705, 0.7229, 0.5902], ["H", "2i", 0.1134, 0.7698, 0.3682], ["H", "2i", 0.183, 0.4533, 0.6765], ["H", "2i", 0.1776, 0.9205, 0.811], ["H", "2i", 0.3477, 0.6646, 0.1116], ["H", "2i", 0.3428, 0.1641, 0.8134], ["H", "2i", 0.4129, 0.5075, 0.891], ["H", "2i", 0.4644, 0.6044, 0.5917], ["H", "2i", 0.5278, 0.2382, 0.2605], ["O", "2i", 0.1894, 0.4853, 0.4504], ["O", "2i", 0.2597, -0.0014, 0.2302], ["O", "2i", 0.3213, 0.215, 0.0394], ["O", "2i", 0.4893, 0.3505, 0.6396], ["N", "2i", 0.294, 0.3419, 0.2622], ["N", "2i", 0.3944, 0.1973, 0.4162]], "relaxed_in": "r²SCAN+rVV10", "starting_structure": "a measured one from the Crystallography Open Database"}, "values": {"filled_shells": {"C 2p": {"electrons_per_atom": 2.6, "centre_eV": -4.58, "lower_mark_eV": -9.3, "upper_mark_eV": -0.6}, "H 1s": {"electrons_per_atom": 0.7, "centre_eV": -5.13, "lower_mark_eV": -9.1, "upper_mark_eV": -2.7}, "O 2p": {"electrons_per_atom": 4.6, "centre_eV": -2.91, "lower_mark_eV": -6.1, "upper_mark_eV": -0.3}, "N 2p": {"electrons_per_atom": 3.5, "centre_eV": -5.12, "lower_mark_eV": -10.7, "upper_mark_eV": -0.3}}, "shares_within_0.3_eV_of_the_valence_band_top_percent": {"O 2p": 51, "C 2p": 32, "N 2p": 14, "H 1s": 1, "the rest": 2}, "shares_within_0.3_eV_of_the_conduction_band_bottom_percent": {"C 2p": 71, "O 2p": 26, "the rest": 3}, "shares_of_the_highest_filled_state_percent": {"C 2p": 45, "O 2p": 32, "N 2p": 20, "H 1s": 2, "the rest": 2}, "shares_of_the_lowest_empty_state_percent": {"C 2p": 72, "O 2p": 26, "the rest": 3}}, "ground_state": {"method": "r²SCAN+rVV10", "program": "our DFT code", "energy_above_hull_meV_per_atom": 226, "magnetic_order": "none"}, "notes_on_the_results": {"notes": ["What a shell has below the lowest energy that is counted, as in the 2s bands of N, O and F, is left out, so its count can be short. That limit may run through a band here, so the marks and centres of N 2p may depend on it.", "The remaining notes are on the crystal's structure and ground state.", "Its volume ends 7% smaller than in the measured structure from which it began. The calculation leaves out thermal and zero-point expansion."]}, "run_times": {"this_property": ["Our DFT code, r²SCAN+rVV10 single point with density of states (66 atoms, 36 k-points, 336-point k-mesh for the density of states): 2.9 min on 16 vCPUs (AMD EPYC)."]}}